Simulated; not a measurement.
{"formula": "LiLaEuS3", "space_group": "C2/m", "property": "relaxed structure and formation energy", "method": {"name": "r²SCAN", "program": "dft", "known_error": "On compounds other than oxides and halides in our tests, it missed measured formation enthalpies by 0.06 eV per atom and volumes by 1.6% on average. Its competing phases and elements may have used any of our builds. Put on one zero, their energies agreed within 0.13 meV per atom in nine of ten, but about one magnetic run in fifty ended in another state."}, "notes": ["A learned potential took the relaxation's first steps, and DFT finished it. No distortion of lower symmetry was looked for, except any that an order of spins or orbitals brings, so the crystal may be unstable against one.", "The hull is built from a list of measured and predicted phases of these elements, in the same method. Most of those were relaxed by a learned potential and then loosely by DFT, which in a few left the potential's cell as it was.", "A label such as S1 counts that element's sites, in the structure's order.", "Our list of phases has no other structure of this formula, so none was compared.", "r²SCAN can make the volume of a compound of divalent Eu 5% too small.", "r²SCAN can choose the wrong magnetic order in a metal."], "caution": "Some of these results are doubtful; see the notes after them.", "values": {"formation_energy_eV_per_atom": -2.204, "energy_above_hull_meV_per_atom": 50, "cohesive_energy_eV_per_atom": 4.96, "band_gap_eV": 0.0, "states_at_fermi_level_per_eV_per_atom": 0.27, "unenhanced_sommerfeld_coefficient_mJ_per_K2_per_mol_of_atoms": 0.64, "density_g_per_cm3": 4.57, "volume_Å3_per_atom": 23.86, "magnetic_order": "antiferromagnetic", "kind_of_order_is_decided_in_this_method": false, "net_moment_μB_per_formula_unit": 0.0, "dimensions_of_bonding": 3, "is_polar": false, "nearest_neighbours_Å": {"Li–S": 2.5, "La–S": 2.83, "Eu–S": 3.0}, "neighbours": {"Li": "5 S (4 at 2.50 to 2.68 and 1 at 3.13 Å)", "La": "6 S (3 at 2.83, 1 at 2.89 and 2 at 2.92 Å) [LaS₆ octahedron, angles 87 to 95°]", "Eu": "7 S at 3.00 to 3.28 Å", "S1": "2 Li at 2.50 Å (180° apart) and 4 Eu at 3.00 Å", "S2": "4 Li at 2.63 Å and 2 La at 2.83 Å", "S3": "1 Li at 2.68 Å, 3 La (1 at 2.89 and 2 at 2.92 Å) and 2 Eu at 3.04 Å", "S4": "2 La at 2.83 Å, 3 Eu (2 at 3.01 and 1 at 3.28 Å) and 1 Li at 3.13 Å"}, "shortest_distances_of_other_pairs_Å": {"Li–Li": 3.37, "Li–La": 3.83, "Li–Eu": 3.84}, "lowest_mixture_of_other_formulas": [{"formula": "La2EuS4", "space_group": "I-42d", "share_of_atoms": 0.583, "formation_energy_eV_per_atom": -2.514, "structure_is_from": "the Materials Project"}, {"formula": "Li2S", "space_group": "Fm-3m", "share_of_atoms": 0.25, "formation_energy_eV_per_atom": -1.511, "structure_is_from": "the Materials Project"}, {"formula": "EuS", "space_group": "Fm-3m", "share_of_atoms": 0.167, "formation_energy_eV_per_atom": -2.456, "structure_is_from": "the Materials Project"}], "energy_above_that_mixture_meV_per_atom": 50}, "structure": {"cell": {"a": 17.512, "b": 4.043, "c": 8.347, "beta": 104.33}, "sites": [["Li", "4i", 0.0066, 0, 0.3023], ["La", "4i", 0.3333, 0, 0.3992], ["Eu", "4i", 0.3694, 0, 0.9327], ["S", "2a", 0, 0, 0], ["S", "2d", 0, 0.5, 0.5], ["S", "4i", 0.1637, 0, 0.3477], ["S", "4i", 0.1763, 0, 0.8414]], "relaxed_in": "r²SCAN", "before_relaxation": {"source": "a calculated one from the Open Quantum Materials Database", "space_group": "C2/m", "cell": {"a": 17.413, "b": 4.031, "c": 8.3, "beta": 104.9}, "sites": [["Li", "4i", 0.0003, 0, 0.2985], ["La", "4i", 0.3333, 0, 0.4], ["Eu", "4i", 0.3716, 0, 0.9338], ["S", "2a", 0, 0, 0], ["S", "2d", 0, 0.5, 0.5], ["S", "4i", 0.1634, 0, 0.3474], ["S", "4i", 0.1744, 0, 0.8391]]}}, "notes_on_the_results": {"notes": ["The states at the Fermi level are averaged over about 0.1 eV. Its bands overlap so little that this average may be what gives it most of them, so they and the Sommerfeld coefficient are only rough.", "Through its 5 S, Li shares edges with 1 Li, 4 La and 4 Eu, and corners with 5 Li (Li–S–Li 100 to 180°), 1 La and 1 Eu. Through its 6 S, La shares edges with 4 Li, 4 La and 4 Eu, and corners with 1 Li, 1 La (La–S–La 180°) and 4 Eu. Through its 7 S, Eu shares faces with 2 Eu, edges with 4 Li, 4 La and 3 Eu, and corners with 1 Li, 4 La and 2 Eu.", "The formation energy is relative to bcc Li, double hcp La, distorted bcc Eu (antiferromagnetic in r²SCAN) and orthorhombic S₈.", "The magnetic order is undecided, since the lowest states are too close to rank with confidence.", "It has no gap, as the valence and conduction bands overlap, by at least 0.04 eV. r²SCAN puts europium's filled 4f states too high, which often closes a gap. In that functional the crystal's electrons nearly fill whole bands, so the real one may well be a semiconductor."]}, "run_times": {"relaxation_and_ground_state": ["The learned potential PET-OMat, first guess at the structure, which DFT may not use (12 atoms): 8 s on 4 vCPUs (Intel Xeon).", "r²SCAN single point (12 atoms, 36 k-points, spin-polarised): 14 s on 4 vCPUs (Intel Xeon).", "r²SCAN single point, 15 runs (spin-polarised): from 6 s (12 atoms, 135 k-points, light settings) to 35 s (24 atoms, 72 k-points, light settings) on 16 vCPUs, summing to 4.8 min.", "r²SCAN relaxation (12 atoms, 160 k-points, spin-polarised, 5 steps): 42 s on 16 vCPUs (Intel Xeon).", "r²SCAN single point with band energies, 2 runs (24 atoms, 144 k-points, spin-polarised): 19 s (bands at 13 k-points) and 67 s (bands at 131 k-points) on 16 vCPUs.", "Together these used 1.9 vCPU-hours."]}}